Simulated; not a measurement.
{"formula": "ZrTi3Nb3", "space_group": "P2_1/m", "property": "relaxed structure and formation energy", "method": {"name": "r²SCAN", "program": "dft", "known_error": "On alloys and other crystals with few anions or none in our tests, it missed measured formation enthalpies by 0.05 eV per atom and volumes by 1.5% on average. Its competing phases and elements may have used any of our builds. Put on one zero, their energies agreed within 0.13 meV per atom in nine of ten, but about one magnetic run in fifty ended in another state."}, "notes": ["DFT took every step of the relaxation. No distortion of lower symmetry was looked for, except any that an order of spins or orbitals brings, so the crystal may be unstable against one.", "The hull is built from a list of measured and predicted phases of these elements, in the same method. Most of those were relaxed by a learned potential and then loosely by DFT, which in a few left the potential's cell as it was.", "In our tests the cohesive energies of 22 transition metals missed by 0.4 eV per atom on average, and a compound carries its elements' errors in proportion.", "The states at the Fermi level are averaged over about 0.1 eV.", "A label such as Ti1 counts that element's sites, in the structure's order.", "The formation energy is relative to ω-Zr (lower in r²SCAN than its usual form), ω-Ti (lower in r²SCAN than its usual form) and bcc Nb.", "Our list of phases has no other structure of this formula, so none was compared."], "caution": "Some of these results are doubtful; see the notes after them.", "structure": {"cell": {"a": 7.281, "b": 4.765, "c": 8.127, "beta": 114.04}, "sites": [["Zr", "2e", 0.1434, 0.25, 0.4767], ["Ti", "2e", 0.286, 0.25, 0.191], ["Ti", "2e", 0.4257, 0.25, 0.9], ["Ti", "2e", 0.8615, 0.25, 0.0394], ["Nb", "2e", 0.5739, 0.25, 0.597], ["Nb", "2e", 0.6882, 0.25, 0.2837], ["Nb", "2e", 0.9745, 0.25, 0.7609]], "relaxed_in": "r²SCAN", "before_relaxation": {"source": "a calculated one from the Alexandria database", "space_group": "P2_1/m", "cell": {"a": 7.27, "b": 4.782, "c": 8.111, "beta": 114.03}, "sites": [["Zr", "2e", 0.1428, 0.25, 0.4757], ["Ti", "2e", 0.2858, 0.25, 0.1889], ["Ti", "2e", 0.4294, 0.25, 0.9012], ["Ti", "2e", 0.8633, 0.25, 0.035], ["Nb", "2e", 0.5751, 0.25, 0.6001], ["Nb", "2e", 0.6882, 0.25, 0.2831], ["Nb", "2e", 0.9823, 0.25, 0.7625]]}}, "values": {"formation_energy_eV_per_atom": 0.084, "energy_above_hull_meV_per_atom": 84, "cohesive_energy_eV_per_atom": 5.49, "band_gap_eV": 0.0, "states_at_fermi_level_per_eV_per_atom": 1.28, "unenhanced_sommerfeld_coefficient_mJ_per_K2_per_mol_of_atoms": 3.02, "density_g_per_cm3": 6.62, "volume_Å3_per_atom": 18.39, "magnetic_order": "antiferromagnetic", "kind_of_order_is_decided_in_this_method": true, "net_moment_μB_per_formula_unit": 0.0, "dimensions_of_bonding": 3, "is_polar": false, "nearest_neighbours_Å": {"Nb–Nb": 2.67, "Ti–Nb": 2.7, "Zr–Nb": 2.88}, "neighbours": {"Zr": "9 Nb at 2.88 to 3.36 Å, 3 Ti (1 at 2.90, 1 at 3.21 and 1 at 3.30 Å) and 2 Zr at 3.29 Å", "Ti1": "7 Nb at 2.71 to 3.30 Å, 6 Ti (4 at 2.82 to 2.95 and 2 at 3.45 Å) and 1 Zr at 2.90 Å", "Ti2": "5 Nb at 2.75 to 3.06 Å, 8 Ti (4 at 2.84 to 2.93 and 4 at 3.34 to 3.45 Å) and 1 Zr at 3.21 Å", "Ti3": "5 Nb (4 at 2.70 to 2.86 and 1 at 3.34 Å), 8 Ti (4 at 2.82 to 2.95 and 4 at 3.34 to 3.35 Å) and 1 Zr at 3.30 Å", "Nb1": "6 Nb (4 at 2.67 to 2.98 and 2 at 3.43 Å), 5 Ti at 2.87 to 3.34 Å and 3 Zr (1 at 2.88 and 2 at 3.36 Å)", "Nb2": "5 Ti (1 at 2.71, 3 at 2.75 and 1 at 2.92 Å), 6 Nb (1 at 2.98 and 5 at 3.43 to 3.58 Å) and 3 Zr (2 at 3.00 and 1 at 3.04 Å)", "Nb3": "4 Nb (1 at 2.67, 2 at 3.54 and 1 at 3.58 Å), 7 Ti at 2.70 to 3.30 Å and 3 Zr (2 at 2.97 and 1 at 3.03 Å)"}, "lowest_mixture_of_other_formulas": [{"formula": "Nb", "share_of_atoms": 0.429}, {"formula": "Ti", "share_of_atoms": 0.429}, {"formula": "Zr", "share_of_atoms": 0.143}], "energy_above_that_mixture_meV_per_atom": 84}, "notes_on_the_results": {"notes": ["Started from a learned potential's guess instead, DFT relaxes the crystal into another form, which isn't clearly lower.", "DFT often gives a metal weak moments that the real one lacks, so this one's may not be real."]}, "run_times": {"relaxation_and_ground_state": ["The learned potential PET-MAD, first guess at the structure, which DFT may not use (14 atoms): 18 s on 4 vCPUs (AMD EPYC).", "r²SCAN single point, 10 runs (14 atoms): from 20 s (120 k-points, light settings) to 50 s (36 k-points, spin-polarised) on 4 vCPUs (AMD EPYC), summing to 4.9 min.", "r²SCAN single point, 37 runs: from 12 s (14 atoms, 120 k-points, spin-polarised, light settings) to 86 s (14 atoms, 378 k-points, spin-polarised) on 16 vCPUs, summing to 18 min.", "r²SCAN relaxation, 7 runs (14 atoms): from 14 s (160 k-points, 6 steps) to 3.8 min (378 k-points, spin-polarised, 9 steps) on 16 vCPUs (AMD EPYC), summing to 8.4 min.", "r²SCAN single point with band energies (14 atoms, 378 k-points, bands at 256 k-points, spin-polarised): 2.1 min on 16 vCPUs (AMD EPYC).", "Together these used 8.0 vCPU-hours."]}}